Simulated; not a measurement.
{"formula": "SiC", "space_group": "P6_3mc", "property": "point defect", "of": {"defect": "Li on C's site", "site": ["C", "2a", 0, 0, 0.1874]}, "method": {"name": "r²SCAN supercell at one k-point, searched from several starting structures in PBEsol, corrected for its size, and set against HSE06's band edges, with the energies of the states that are stable or nearly so from a larger supercell of 184 atoms", "program": "VASP 6.6.1, with our DFT code for the band edges and the permittivity, and pydefect 0.10.1 for the correction", "known_error": "This sort of defect wasn't checked systematically, but donors' levels deeper than 0.1 eV were 0.4 eV from measured ones on average, and anion vacancies' 0.6 eV; formation energies were 0.5 eV off for Schottky and Frenkel pairs, nearly all in halides, and a like calculation of neutral oxygen vacancies was 0.8 eV off; those tests had no larger supercell."}, "notes": ["The remaining notes are on the crystal's structure and ground state.", "A crystal with this formula and space group has been made, but this one began from another, predicted structure, and needn't have the same arrangement of atoms.", "The gap in r²SCAN is typically 20 to 30% too narrow, by our tests."], "caution": "Some of these results are doubtful; see the notes after them.", "values": {"host_band_gap_eV": 3.14, "stable_charges": [3, 2, 1, 0, -1], "further_charges_may_be_stable": true, "transition_levels": [{"charges": "+3/+2", "above_valence_band_eV": 1.34, "below_conduction_band_eV": 1.8}, {"charges": "+2/+1", "above_valence_band_eV": 1.61, "below_conduction_band_eV": 1.53}, {"charges": "+1/0", "above_valence_band_eV": 2.09, "below_conduction_band_eV": 1.05}, {"charges": "0/-1", "above_valence_band_eV": 2.27, "below_conduction_band_eV": 0.87}], "formation_energy_with_fermi_level_at_valence_band_top_eV": {"+3": 1.39, "+2": 2.73, "+1": 4.34, "0": 6.43, "-1": 8.7, "-2": 12.45}, "formation_energy_with_fermi_level_in_mid_gap_eV": 5.87, "growth_for_these_energies": {"favours_the_defect": "most", "chemical_potentials_from_elements_at_0_K_eV": {"Li": -0.41, "C": -0.6}, "in_equilibrium_with": ["solid LiSi from the Materials Project"]}, "unpaired_electrons": {"+3": 0, "+2": 1, "+1": 0, "0": 1, "-1": 0}, "capture_of_a_carrier": {"charge_before": 1, "captures": "hole", "zero_phonon_line_eV": 1.61, "relaxation_energy_eV": 0.59, "mean_phonon_energy_meV": 58, "huang_rhys_factor": 10.1, "classical_barrier_to_nonradiative_capture_eV": 0.45, "emission_peak_if_radiative_eV": 1.03, "emission_width_at_300_K_eV": 0.48}}, "structure": {"cell": {"a": 3.078, "c": 10.076}, "sites": [["Si", "2a", 0, 0, 0], ["Si", "2b", "1/3", "2/3", 0.2501], ["C", "2a", 0, 0, 0.1874], ["C", "2b", "1/3", "2/3", 0.4381]], "relaxed_in": "r²SCAN", "starting_structure": "a calculated one from the Alexandria database"}, "ground_state": {"method": "r²SCAN", "program": "our DFT code", "energy_above_hull_meV_per_atom": 0, "magnetic_order": "none"}, "notes_on_the_results": {"notes": ["Charges from +3 to −3 were calculated, in a supercell of 96 atoms whose images lie 10.1 Å apart. There, at one mean-value k-point, away from Γ, VASP relaxed 65 defect structures with PBEsol, and then, with r²SCAN, the best at each charge that the defect held. A relaxation stops, often at its first step in the second functional, once it is predicted to gain under 4 meV more in the first or 8 meV in the second, and that gain is counted. One that runs out of steps may have up to 50 meV left. The size correction (after Kumagai and Oba) uses a static permittivity of 9.8 to 10.4 by axis. Each of two sites of C had its own search through the charges. The numbers here are for the site C1, on which the defect costs least in r²SCAN, to within 0.05 eV, at a charge of 0.", "Aligned by the mean electrostatic potential, HSE06's valence-band top lies 0.49 eV below r²SCAN's, and its conduction-band bottom 0.04 eV above r²SCAN's, whose gap is 2.61 eV with the supercell's settings. Unless it is said below, a deep level stays put while those edges move, so its depth changes by that edge's shift.", "With r²SCAN, VASP also relaxed the states that are stable or nearly so in a larger supercell, of 184 atoms whose images lie 13.0 Å apart, and corrected them likewise. That changed their energies by −0.07 eV at +3, +0.03 eV at +2, +0.11 eV at +1, +0.05 eV at 0 and −0.01 eV at −1. The results include those changes, while the structures, the relaxation that follows a capture and any other state's energy are the first cell's. Counting from the valence-band top, the first cell alone gave (+3/+2) at 1.24 eV; (+2/+1) at 1.53 eV; (+1/0) at 2.16 eV; (0/−1) at 2.33 eV.", "At a charge of −1, it has 3 C at 2.01 Å and 6 Si at 2.18 to 2.46 Å, where C had 4 Si at 1.89 Å (of which 1 Si is now 2.77 Å away), and lies 1.5 Å off the site. At a charge of 0, with one unpaired electron and 52% of the atoms' spin on two Si, it has 3 C at 1.91 to 1.96 Å and 3 Si at 2.20 to 2.32 Å, where C had 4 Si at 1.89 Å (of which 1 Si is now 3.34 Å away), and lies 1.7 Å off the site. At a charge of +1, it has 3 C at 1.89 to 1.94 Å and 2 Si at 2.22 Å, where C had 4 Si at 1.89 Å (of which 2 Si are now 2.35 to 3.54 Å away), and lies 1.8 Å off the site. At a charge of +2, with one unpaired electron and 54% of the atoms' spin on four Si, it has 3 C at 1.94 Å and 6 Si at 2.26 to 2.35 Å, where C had 4 Si at 1.89 Å (of which 1 Si is now 3.60 Å away), and lies 1.7 Å off the site. At a charge of +3, it has 3 C at 1.95 Å and 3 Si at 2.29 to 2.35 Å, where C had 4 Si at 1.89 Å (of which 1 Si is now 3.65 Å away), and lies 1.7 Å off the site.", "At a charge of +1 the defect can capture a hole from the valence-band top, which frees 1.61 eV. The atoms then move, by 1.7 amu^½ Å in mass-weighted distance, and give 0.59 eV to phonons, so the emission peaks at 1.03 eV. Of that relaxation, 0.10 eV is the correction for the cell's size, mostly for the ions' polarisation beyond it. The motion and its forces are only those within the cell. By the forces that set off that motion, the phonons' mean energy is 58 meV, and so the Huang–Rhys factor is 10. That makes the band 0.43 eV wide at half its height in the cold, and 0.48 eV at 300 K. The two states' parabolas cross 0.45 eV up, which is the classical barrier to capture without light. Any error in HSE06's gap passes into these energies. Stiff modes rule the phonons' mean energy, so the Huang–Rhys factor is a lower bound. In our tests in GaN, this method's emission peaks were 0.15 to 0.9 eV too low.", "The levels on the other site are only for information, and are from r²SCAN's energies in the first supercell, counted from HSE06's valence-band top. On C2 it costs 0.19 eV more in mid-gap, and has (+3/+2) at 1.24 eV; (+2/+1) at 1.60 eV; (+1/0) at 2.25 eV; (0/−1) at 2.28 eV.", "With the Fermi level at the valence-band top, the formation energy is 16.23 eV at a charge of −3. By these runs that charge is never stable, and in a larger cell the defect may not keep it.", "The size correction reaches 1.6 eV in the first supercell, so the energy at a charge of +3 is less sure. The charge 0 is stable by only 0.09 eV, which is within this method's error, so it may not be stable at all. No charge more positive than +3 was calculated, though it may reach one, so a level may be missing, and the formation energy too high. Only the nearest neighbours are listed, so longer bonds may be left out. An element's sites are numbered in the order in which the structure lists them. HSE06 often makes so wide a gap too narrow, by a few tenths of an eV or, in the widest, by over 2 eV, so levels may lie further from one edge or both than is given, and one just inside the true gap may be missed. The edges' error also passes into the formation energies of charged states, and of those with a shallow or localised carrier.", "The functionals r²SCAN, HSE06 and DD-RSH-CAM agree that this defect can turn positive (a donor level) or negative (an acceptor level), and that it is stable at a charge of +3, +2, +1, 0 and −1. A level counts here however deep it is, and needn't dope the crystal. Further charges may be stable in each. Of the levels that can be compared, (+2/+1) differs most: r²SCAN, HSE06 and DD-RSH-CAM put it 51%, 46% and 49% of the way up their gaps, and differ by 5% of the gap. These results aren't independent: each hybrid starts from r²SCAN's structures and spins and tries no other charge, and r²SCAN takes HSE06's band edges.", "Across a series of dopants on C's site in this crystal, r²SCAN, HSE06 and DD-RSH-CAM mostly agree on the trend of the levels that all three give as values. Among 26 dopants, 612 pairs of those levels have the same charges and lie at least 5% of the gap apart in some functional, and all three put 551 of these pairs in the same order. That leaves out any level that one of them doesn't settle, on which they may agree less. On whether a dopant can turn positive, negative, both or neither anywhere in the gap, they agree for 20 of the 24 whose stable charges all three give."]}, "run_times": {"this_property": ["Our DFT code, r²SCAN single point (8 atoms, 192 k-points): 10 s on 4 vCPUs (Intel Xeon).", "Our DFT code, HSE06 single point with band energies (8 atoms, 192 k-points, bands at 2 k-points): 10 s on 16 vCPUs (Intel Xeon).", "Our DFT code, r²SCAN single point with band energies (8 atoms, 300 k-points, bands at 4 k-points): 7 s on 4 vCPUs (Intel Xeon).", "Our DFT code, r²SCAN DFPT Γ-point phonons, permittivity and Born charges with their ground state (8 atoms, 192 k-points, further k-points of its own for the field's response): 13 s on 16 vCPUs (Intel Xeon).", "pydefect, finite-size charge corrections, 76 runs: 2 to 3 s each on 4 vCPUs (AMD EPYC), summing to 3.3 min.", "Its runs, timed or not, include those on the perfect crystal, and any on an element, but not those behind its hull of competing phases."]}}